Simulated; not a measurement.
{"step": "SiHF3* → SiF3* + H*", "face": "MnP-type RhSi(011)", "about": "Part of a network of reactions for the thermal atomic layer deposition of RhSi on itself. The slab was cut from the crystal at rev-vdW-DF2's lattice (a = 5.570, b = 3.107, c = 6.393 Å), and is 7.0 Å thick, with its lowest 50% of atoms held and Si outermost. In rev-vdW-DF2 it had the lowest surface energy of 38 endings of 9 low-index faces that aren't polar, each in its smallest cell, at chemical potentials midway between those of the film's equilibria with its two neighbouring solids. In rev-vdW-DF2's tests of this slab with Cl, CO and an adatom, a finer k-mesh than the energies' moved an energy of adsorption by up to 0.02 eV (1.2%), and more held layers by 0.05 eV (3.8%), where the percentages are of those energies' mean size. The film is taken to be this form of the crystal, though it may grow in another, or be amorphous.", "method": "Plane-wave PAW DFT in our DFT code. rev-vdW-DF2 made the structures and vibrations, from starts that learned potentials proposed, and r²SCAN+rVV10, optB88-vdW and RPBE are single points on those structures. optB88-vdW is close kin to rev-vdW-DF2, so their agreement shows little, and RPBE has no dispersion, so it binds large fragments too weakly. A star marks what is adsorbed. Each fragment is alone in its cell on a clean face, where a film that grows is crowded and rough. Energies are electronic, with no zero-point energy unless they say so. The slab is Rh48Si48, with its lowest 48 atoms held, in a cell of 1.58 nm² by 25 Å, with a dipole correction. Its k-mesh is 2×2 shifted for structures and 2×2 shifted for energies, which are extrapolated from a Gaussian smearing of 0.2 eV. Each energy had a search for lower electronic states. rev-vdW-DF2's also tested for a magnet, and the other methods have spin only where it found one. Wavenumbers are with the slab held still, so by the reduced mass the stretch of a bond to one of its atoms is too low, by up to about half where that atom is much the lighter. Reactants and products are each at their lowest found, and apart, from runs that aren't among those timed here. For a metal complex that any cycle doses, a whole silane, H2, O2, O3 and N2O, that is only among the forms in which it lands from the gas. Free molecules and solids were relaxed in rev-vdW-DF2 too, in cells and meshes of their own, and each method has one cutoff for them and the slab. Atoms count as bonded within 1.22 times the sum of their covalent radii plus 0.1 Å, and hollows of different stacking aren't told apart.", "search": "The learned potential PET-MAD began 18 scans and 40 guesses with the bonds half made, and refined the lowest, which it also tried at 24 other places. Another learned potential climbed from 32 copies of the lowest tops. DFT tried 3 of the lowest paths, and a lower one may exist. Moves between sites and conformers are taken to be faster than the step. One calculator jumped between all these structures, which is the likely cause of any warning on its trajectory's energy.", "known_errors": ["Against 15 barriers of small molecules on Ru, Rh, Ir and NiAl, derived from measurements (three are those of functionals that match molecular beams, one of them RPBE), the mean absolute error was 0.41 eV (46% of the mean size) in rev-vdW-DF2, 0.50 (55%) in r²SCAN+rVV10, 0.35 (39%) in optB88-vdW and 0.16 (18%) in RPBE. On average rev-vdW-DF2 put the 7 from the gas 0.56 eV (77%) too low, the 5 splittings on the surface 0.29 eV (31%) too low and the 3 recombinations 0.28 eV (22%) too high. In rev-vdW-DF2, 29 differences between them of over 0.2 eV (0.87 on average) were 58% off, and 86% had the right sign. So rev-vdW-DF2 missed our pass mark (0.2 eV and 25%, with differences under 50% off and 85% right in sign). RPBE met it. Trends between faces are barely tested. No measured case had a halogen, a precursor or a large ligand, or was on Mo or a silicide.", "A random 162 steps were searched again on PET-MAD alone, about three times as hard and from another seed. In rev-vdW-DF2 its top was over 0.1 eV lower (about 14% of a typical barrier) in 24, and that much higher in 11. Only 10 of the lower ones were converged saddles that lead to the products, and those were at most 0.5 eV lower.", "As a test of the program alone, VASP made r²SCAN+rVV10 single points on the same structures for 1099 steps of smaller fragments without spin. Its barriers differed from our DFT code's by a mean 0.004 eV (0.6% of their mean size), and by at most 0.03."], "outcome": "The top is a saddle that was converged on DFT's forces, with a negative curvature along its mode. DFT relaxations from its two sides gave the structures before and after it. Those could stop at 0.05 eV/Å, so either may be a shelf and no true minimum. The saddle's mode hardly changes the reacting Si–H distance, so it's mainly another motion, such as a turn, a slide or an approach to the slab.", "top_above_the_reactants_eV": {"rev-vdW-DF2": 0.03, "r²SCAN+rVV10": -0.01, "optB88-vdW": 0.05, "RPBE": 0.19, "range": "0.20 eV, of values near zero (0.06 eV without RPBE)"}, "top_above_the_free_molecule_eV": {"rev-vdW-DF2": -0.21, "r²SCAN+rVV10": -0.32, "optB88-vdW": -0.26, "RPBE": 0.31, "range": "0.63 eV, 229% of their mean size (0.11 eV without RPBE)", "signs": "differ, but only by RPBE's"}, "reaction_energy_eV": {"rev-vdW-DF2": -0.94, "r²SCAN+rVV10": -1.11, "optB88-vdW": -0.91, "RPBE": -0.64, "range": "0.47 eV, 52% of their mean size (0.20 eV without RPBE)", "signs": "agree"}, "rates": {"about": "By transition-state theory, at kT/h over the highest in free energy of the top and the two sides, with no tunnelling, diffusion or count of equivalent paths. Where two fragments meet, a constant is per site, and is to be multiplied by both coverages. The adsorbate's atoms vibrate harmonically on a rigid slab, with imaginary modes and those under 50 cm⁻¹ raised to that, which understates the entropy of what is loosely bound.", "°C": [200, 300, 400], "forward": {"rev-vdW-DF2_zero_point_change_to_the_top_eV": -0.01, "rev-vdW-DF2_prefactor_over_the_top_at_300_°C_per_s": "3.5e+11", "log10_rate_constant_per_s": {"rev-vdW-DF2": [11.4, 11.4, 11.4], "r²SCAN+rVV10": [11.8, 11.8, 11.7], "optB88-vdW": [11.1, 11.2, 11.2], "RPBE": [9.7, 10.0, 10.2], "range": [2.1, 1.8, 1.5], "range_without_RPBE": [0.7, 0.6, 0.5]}}, "backward": {"rev-vdW-DF2_zero_point_change_to_the_top_eV": 0.02, "rev-vdW-DF2_prefactor_over_the_top_at_300_°C_per_s": "7.3e+12", "log10_rate_constant_per_s": {"rev-vdW-DF2": [2.3, 4.2, 5.4], "r²SCAN+rVV10": [1.0, 3.1, 4.5], "optB88-vdW": [2.4, 4.2, 5.5], "RPBE": [3.8, 5.4, 6.5], "range": [2.8, 2.3, 2.0], "range_without_RPBE": [1.4, 1.1, 1.0]}}, "from_the_gas": {"about": "Of an ideal gas that is trapped at every collision, and then either leaves or takes this step, on 15 sites a nm².", "collisions_per_site_and_s_at_10_Pa": [8700.0, 7900.0, 7300.0], "log10_chance_per_collision": {"rev-vdW-DF2": [-1.6, -1.9, -2.0], "r²SCAN+rVV10": [-0.6, -1.0, -1.2], "optB88-vdW": [-1.1, -1.4, -1.6], "RPBE": [-7.2, -6.5, -5.9], "range": [6.6, 5.5, 4.7], "range_without_RPBE": [1.0, 0.9, 0.8]}}}, "in_rev-vdW-DF2": {"apart": {"SiHF3*": "no bond to the slab", "SiF3*": "Si to 2 Rh", "H*": "H to 1 Si"}, "along_the_path": {"before": {"eV_against_the_top_on_the_structures_mesh": -0.03, "parting_Si2–H3_Å": 1.48, "bonded": "no bond to the slab"}, "top": {"eV_against_the_top_on_the_structures_mesh": 0.0, "parting_Si2–H3_Å": 1.52, "bonded": "Si to 1 Rh; H to 1 Rh"}, "after": {"eV_against_the_top_on_the_structures_mesh": -0.35, "parting_Si2–H3_Å": 2.42, "bonded": "Si to 1 Rh; H to 2 Rh"}}, "at_the_top": {"bonds_to_the_slab_Å": {"Si2–Rh(s)": [3.0], "H3–Rh(s)": [1.88]}, "own_bonds_Å": {"F1–Si2": 1.59, "Si2–H3": 1.52, "Si2–F4": 1.59, "Si2–F5": 1.59}, "bader_charge_e": -0.07, "bader_charges_e": {"F1": -0.84, "Si2": 3.11, "H3": -0.62, "F4": -0.86, "F5": -0.85}, "work_function_eV": {"clean": 4.84, "with_it": 5.02}, "d_band_centre_of_the_bonded_atoms_when_clean_eV": -2.07, "largest_move_of_a_slab_atom_Å": 0.18, "wavenumbers_cm-1": "30i 16 32 35 94 138 288 298 374 624 776 918 929 1034 1906", "structure_Å": "F1 0.00 0.00 3.53; Si2 1.07 -0.52 2.48; H3 0.30 -1.04 1.29; F4 2.16 0.63 2.34; F5 1.81 -1.79 3.09; Rh(s) 0.16 -0.15 -0.36"}}, "notes": ["SiHF3* is taken as it lands from the gas, with no full bond from its Si to the slab. A form with one may be much lower, and may be the one in which it lands on another face.", "In RPBE the reactant lies above the free molecule at this structure, so that method's rates here mean little."], "run_times": ["a search for a fragment's poses with the learned potential PET-MAD (101 atoms): 403 s on 16 vCPUs (AMD EPYC).", "a search for a step's saddles with the learned potential PET-MAD (101 atoms): 1,074 s on 16 vCPUs (Intel Xeon).", "rev-vdW-DF2 search for a saddle and its ends in our DFT code, with the learned potential PET-MAD choosing the steps, 2 runs (101 atoms): 512 to 866 s each on 16 vCPUs (AMD EPYC).", "rev-vdW-DF2 relaxation of a slab in our DFT code (96 atoms): 34 s on 16 vCPUs (AMD EPYC).", "rev-vdW-DF2 single point on a slab in our DFT code, with a search for lower electronic states, 3 runs (96 to 101 atoms): 30 to 290 s each on 16 vCPUs (AMD EPYC).", "r²SCAN+rVV10 single point on a slab in our DFT code, with a search for lower electronic states, 2 runs (96 to 101 atoms): 138 to 237 s each on 16 vCPUs (AMD EPYC).", "optB88-vdW single point on a slab in our DFT code, with a search for lower electronic states, 2 runs (96 to 101 atoms): 26 to 39 s each on 16 vCPUs (AMD EPYC).", "RPBE single point on a slab in our DFT code, with a search for lower electronic states, 2 runs (96 to 101 atoms): 19 to 26 s each on 16 vCPUs (AMD EPYC).", "searches for saddles and their ends with a learned potential, and not DFT (101 atoms): 22 s on one shared H100.", "rev-vdW-DF2 force constants of an adsorbate by finite differences in our DFT code (101 atoms): 1,511 s on 16 vCPUs (Intel Xeon)."]}